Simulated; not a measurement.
{"formula": "Na2Li2TcO4", "space_group": "C2/m", "property": "band gap", "method": {"name": "HSE06, without phonons or spin–orbit coupling", "program": "dft", "known_error": "In our one test on a magnet of a 4d or 5d metal HSE06's gap was about 2 eV wider than the measured one, and in 44 magnetic insulators of 3d metals it missed by 0.7 eV on average."}, "notes": ["Whether the gap is direct is judged in the zone of the magnetic cell, which is 4 times as large as the crystal's primitive cell and folds its bands.", "Excitations within a partly filled d shell can absorb light far below this gap.", "The remaining notes are on the crystal's structure and ground state.", "r²SCAN can choose the wrong magnetic order, or give one to a crystal that really has none."], "caution": "The crystal's structure or ground state is in some doubt; see the notes after the results.", "structure": {"cell": {"a": 10.764, "b": 3.109, "c": 7.689, "beta": 128.35}, "sites": [["Na", "4i", 0.1736, 0, 0.7853], ["Li", "4i", 0.3441, 0, 0.6213], ["Tc", "2a", 0, 0, 0], ["O", "4i", 0.2154, 0, 0.3022], ["O", "4i", 0.4376, 0, 0.111]], "relaxed_in": "r²SCAN", "starting_structure": "a calculated one from the Alexandria database"}, "values": {"band_gap_eV": 3.05, "gap_type": "indirect", "least_direct_gap_eV": 3.09}, "ground_state": {"method": "r²SCAN", "program": "dft", "energy_above_hull_meV_per_atom": 21, "band_gap_eV": 1.68, "magnetic_order": "antiferromagnetic"}, "notes_on_the_results": {"notes": ["The remaining notes are on the crystal's structure and ground state.", "In its magnetic order, a distortion shifts atoms by up to 0.03 Å, which is averaged out in the structure that is given."]}, "run_times": {"this_property": ["HSE06 single point with band energies (36 atoms, 24 k-points, bands at 5 k-points, spin-polarised): 2.1 min on 16 vCPUs (Intel Xeon)."]}}